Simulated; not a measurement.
{"formula": "K2Fe(SO4)2·2H2O", "space_group": "P-1", "property": "lattice thermal conductivity", "of": {"temperature_K": 600}, "method": {"name": "the phonons' Boltzmann equation with three-phonon, four-phonon and isotope scattering but none by spins, and wave-like tunnelling between branches, on forces from r²SCAN+U", "program": "The DFT code, phono3py 4.13 and FourPhonon 1.3, with our own scripts for the force constants", "known_error": "In our tests near 300 K, some in PBEsol, crystals that were too anharmonic for this method or had imaginary modes came out at 0.3 to 4 times the measured value."}, "notes": ["The crystal is taken as perfectly ordered, and any mixing of its elements on one kind of site, as in a solid solution, would usually lower the conductivity, and greatly if their masses differ widely.", "The forces are those of the antiferromagnetic state that was calculated, at 0 K. Heat that the spins carry is left out, and so is their scattering of phonons. That scattering would lower the lattice's part, above all where the spins are disordered. In our test at 300 K, MnF₂, MnO and MnTe, and NiO and Fe₂O₃ with a U, came out at 0.7 to 1.4 times their measured conductivities, but Cr₂O₃ at 3.4 times.", "An element's sites are numbered in the order in which the structure lists them.", "Wavevectors q are in the reciprocal axes of the conventional cell.", "The remaining notes are on the crystal's structure and ground state.", "In our tests on oxides, the gap in r²SCAN with a U missed measured ones by 0.5 eV on average, and was about as often too wide as too narrow.", "r²SCAN+U can choose the wrong magnetic order, or give one to a crystal that really has none."], "caution": "Some of these results are doubtful; see the notes after them.", "values": {"conductivity_W_per_m_K": null}, "structure": {"cell": {"a": 5.384, "b": 6.466, "c": 7.277, "alpha": 110.37, "beta": 95.7, "gamma": 105.89}, "sites": [["K", "2i", 0.2841, 0.6777, 0.2618], ["Fe", "1a", 0, 0, 0], ["H", "2i", 0.1334, 0.9649, 0.6725], ["H", "2i", 0.1646, 0.1611, 0.3969], ["S", "2i", 0.3618, 0.6923, 0.7772], ["O", "2i", 0.0355, 0.0152, 0.3011], ["O", "2i", 0.1576, 0.7265, 0.9011], ["O", "2i", 0.2696, 0.4487, 0.6324], ["O", "2i", 0.4015, 0.857, 0.6749], ["O", "2i", 0.3877, 0.261, 0.0847]], "relaxed_in": "r²SCAN+U (U = 2.5 eV on Fe)", "starting_structure": "a calculated one from the Materials Project"}, "ground_state": {"method": "r²SCAN+U", "program": "dft", "energy_above_hull_meV_per_atom": 0, "magnetic_order": "antiferromagnetic"}, "notes_on_the_results": {"notes": ["The conductivity isn't settled, since the calculation gives its phonons a mean width of 38.7% of their frequencies, counting none as over 100%, which is too wide for the method, whose limit is 8%. That width may be the method's error, since the crystal has stiff bonds, with phonons up to 3644 cm⁻¹, and where such bonds swing, as in a molecular ion, this method can overstate four-phonon scattering. Without four-phonon scattering, whose calculated rates are unsure once they are so high, the mean width would be 7.9%. The fitted force constants give no imaginary phonon.", "The solution itself came to 1.42 W/(m K), as a mean over directions. That and the figures below may be far off, and count as no values. In our tests, crystals that were too anharmonic mostly came out at 0.4 to 0.9 times their measured conductivities, but CuI at 4 times. The force constants were fitted to the forces in 70 randomly displaced supercells, with Born charges found by perturbation theory with PBEsol+U, on the crystal as relaxed in that, with a U of 3.5 eV on Fe.", "By direction, the solution came to 1.95 W/(m K) along a, 1.11 along b and 0.86 along c, and its principal values are 0.72, 1.51 and 2.05. The lowest lies 25° from c.", "The heat capacity is 2.81 MJ/(m³ K). In displacements as large as classical thermal motion's, the cubic forces are 22% of the harmonic ones. The strongest bonds set that figure, which says little of a loosely held atom. Over all the modes, most of which carry little heat, the phonons' widths are on average 38.7% of their frequencies, and would be 7.9% without four-phonon scattering. Four-phonon collisions make 59% of the scattering of those that carry the heat.", "Half of the heat is carried by phonons below 46 cm⁻¹, and nine tenths below 368, in a spectrum that reaches 3644 and whose widest gap runs from 1656 to 3428. Half is carried by free paths of over 1.8 nm, in modes that hold 0.56% of the heat capacity. Half is carried by phonons that are faster than 2.4 km/s, and half by those that live longer than 0.62 ps. These medians follow whichever modes still carry the heat, so more scattering can raise them. Those figures are of the mean over directions. In the worst one, half of the heat is carried by modes that hold 0.36% of the heat capacity, and the carriers' velocities have a median component that way of 1.5 km/s, and their lifetimes a median of 0.70 ps. In the best, those are 0.44%, 1.9 km/s and 0.50 ps.", "By frequency, in steps of 200 cm⁻¹ from zero, the shares of the heat are 85, 6, 1, 1, 0 and 8%. By branch, counted from the lowest at each wavevector, the first 6 carry 25, 22, 19, 2, 2 and 1%, and the other 51 together 28%.", "These are the 8 modes with the largest shares of the heat on this mesh of 441 wavevectors, each with its number of equivalent wavevectors, its frequency, speed and lifetime, and their joint share: branch 2 at q = (0, 0, 1/7), ×2, 18 cm⁻¹, 2.9 km/s, 5.9 ps, 3.5%; branch 3 at q = (1/9, 0, −1/7), ×2, 45 cm⁻¹, 5.4 km/s, 1.5 ps, 3.0%; branch 3 at q = (1/9, 0, 0), ×2, 40 cm⁻¹, 5.4 km/s, 1.4 ps, 3.0%; branch 3 at q = (0, 0, 1/7), ×2, 33 cm⁻¹, 4.5 km/s, 2.1 ps, 2.9%; branch 1 at q = (1/9, 0, 0), ×2, 16 cm⁻¹, 2.2 km/s, 7.2 ps, 2.5%; branch 1 at q = (0, 1/7, 0), ×2, 19 cm⁻¹, 2.5 km/s, 5.3 ps, 2.4%; branch 1 at q = (0, 0, 1/7), ×2, 14 cm⁻¹, 2.0 km/s, 7.5 ps, 2.1%; branch 3 at q = (1/9, −1/7, 1/7), ×2, 50 cm⁻¹, 5.3 km/s, 1.0 ps, 1.9%. The modes nearest Γ also stand for the longer waves that the mesh misses, so their shares, and those of the lowest frequencies, depend on the mesh. The four-phonon rates are sampled at random, so the lifetime and share of a mode that is scattered mostly that way can be far off.", "It would be 30% higher without four-phonon scattering, the same with one isotope of each element, and the same by relaxation times. Tunnelling between modes gives 85% of it, or 1.2 W/(m K), which is left out of the shares of the heat above. Our own correction for the longest sound waves, which phono3py's mesh samples poorly, gives 2% of the conductivity. In grains of 100 nm, whose walls scatter every phonon, it is 1.42 W/(m K), or 100% as much. That includes 1.2 W/(m K) of tunnelling, which was calculated again with the walls' scattering added to the modes' widths. Of the heat in those grains, tunnelling aside, half is carried below 49 cm⁻¹ and nine tenths below 586, and the lowest three branches carry 64%. With tunnelling, the conductivity within such a grain is 1.94 W/(m K) along a, 1.10 along b and 0.86 along c. Tunnelling isn't calculated again for the mean values without four-phonon scattering and with one isotope of each element, but is held at 1.2 W/(m K).", "By the fitted force constants, the lowest optical mode at Γ is 62 cm⁻¹, with 62% of its kinetic energy on K and 31% on O (11% on O2); and the lowest mode of the waves that double the cell, at q = (0, 0, 1/2), is 34 cm⁻¹, moving the atoms mostly along b, with 42% of its kinetic energy on O, 24% on K, 17% on S and 17% on Fe. Under 40 cm⁻¹ the fit can be off by tens of cm⁻¹, and can hide a weak instability. A mode can be low because its atoms are heavy, so these shares needn't show which atom is held most loosely.", "At 600 K its phonons are strongly damped. Heat then also shifts their frequencies, which is left out, and can change the value by a third or more. The widths and the four-phonon share may be too high, and the conductivity too low, since the crystal has stiff bonds, with phonons up to 3644 cm⁻¹, and where such bonds swing, as in a molecular ion, this method can overstate four-phonon scattering. Hydrogen's zero-point motion is large, and its effect on the force constants is left out. In our test, r²SCAN gave LiH 1.5 times its measured conductivity, and NaH 3 times a pressed pellet's.", "A separate calculation of its harmonic spectrum, by frozen waves, found no imaginary mode at its own wavevectors."]}, "run_times": {"this_property": ["Drawing of randomly displaced supercells: 8 s on 4 vCPUs (AMD EPYC).", "r²SCAN+U single point, 74 runs (spin-polarised): from 26 s (114 atoms, 2 k-points) to 3.5 min (190 atoms, 2 k-points) on 16 vCPUs, summing to 1.8 h.", "PBEsol+U single point, 3 runs (38 atoms, spin-polarised): from 12 s (24 k-points) to 27 s (100 k-points) on 16 vCPUs (AMD EPYC), summing to 56 s.", "PBEsol+U search for the lowest filling of the orbitals (38 atoms, 8 k-points, spin-polarised, light settings): 16 s on 4 vCPUs (AMD EPYC).", "PBEsol+U relaxation (38 atoms, 24 k-points, spin-polarised, 9 steps): 29 s on 16 vCPUs (AMD EPYC).", "PBEsol+U single point with band energies, 2 runs (38 atoms, 100 k-points, spin-polarised): 36 s (bands at 75 k-points) and 52 s (bands at 108 k-points) on 16 vCPUs (AMD EPYC).", "PBEsol+U DFPT permittivity and Born charges with their ground state (38 atoms, 24 k-points, further k-points of its own for the field's response, spin-polarised): 2.1 min on 16 vCPUs (AMD EPYC).", "phono3py and FourPhonon, phonon Boltzmann transport with three-phonon scattering and randomly sampled four-phonon processes, after a fit of force constants to given forces (19 atoms, 441 three-phonon q-points): 13 min on 16 vCPUs (AMD EPYC).", "Together these used 34 vCPU-hours."]}}